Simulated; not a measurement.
{"formula": "Ti3MnB4", "space_group": "Pmmm", "property": "magnetocrystalline anisotropy and orbital moments", "method": {"name": "r²SCAN with spin–orbit coupling, in the projected form, by second variation, summed by tetrahedra", "program": "dft", "known_error": "On 20 ferromagnetic metals in our tests, given their measured structures and orders, it had the measured easy direction for 16 and the anisotropy constant within a factor of two for 10, but another order can reverse its sign. r²SCAN has no unique form for spins that can tilt. On 60 random magnets with small cells, in the DFT code but with smearing, older PAW data and coarser k-meshes, the spin–orbit part in its multicollinear form, which we trust less, differed from the projected form's by a median of 21%, and had the other sign for 6. In the projected form, second variation came within 10% of self-consistent runs for 56 of the 58 of those that had both."}, "notes": ["The anisotropy is for 0 K, and includes the dipolar energy. We haven't tested the orbital moments against measurements.", "An element's sites are numbered as they come in the structure.", "The remaining notes are on the crystal's structure and ground state.", "r²SCAN can give a metal moments that are too large, or that the real one lacks, and can choose the wrong order."], "caution": "The crystal's structure or ground state is in some doubt; see the notes after the results.", "values": {"anisotropy_constant_MJ_per_m3": 0.064, "anisotropy_energy_meV_per_magnetic_atom": 0.031, "easy_axis": "b", "hard_axis": "a", "direction_is_clear_of_the_k_point_error": true, "orbital_moments_μB": {"spins along b": {"Ti2": -0.004, "Mn": 0.01}, "spins along c": {"Ti2": -0.004, "Mn": 0.01}}}, "structure": {"cell": {"a": 3.017, "b": 3.164, "c": 8.154}, "sites": [["Ti", "1a", 0, 0, 0], ["Ti", "2s", 0.5, 0, 0.3203], ["Mn", "1g", 0, 0.5, 0.5], ["B", "2r", 0, 0.5, 0.2193], ["B", "2t", 0.5, 0.5, 0.1076]], "relaxed_in": "r²SCAN", "starting_structure": "a calculated one, made by putting other elements into a structure from the Materials Project or the Crystallography Open Database and relaxing it with the learned potential PET-OMat"}, "ground_state": {"method": "r²SCAN", "program": "dft", "energy_above_hull_meV_per_atom": 17, "magnetic_order": "antiferromagnetic", "kind_of_order_is_decided_in_this_method": false}, "notes_on_the_results": {"notes": ["In the calculated order, spins are parallel out to 7.01 Å, and opposed in all of the Mn–Mn pairs at 8.15 Å and in all at 8.69 Å. The real crystal's pattern can be another.", "Spin–orbit coupling is added to the collinear state by second variation. In r²SCAN the spin moments within atomic spheres are Ti2 ±0.20, Mn ±0.94 μB.", "The easiest direction is b. Spins along c cost 0.0313 meV per magnetic atom more, and along a, the hardest, 0.0516. The barrier between the first two is K = 0.064 MJ/m³, to within about 0.007 from the k-points and how they are summed.", "In meV per magnetic atom, the energy along c less that along b is made of +0.0211 from spin–orbit coupling in second variation with smearing, +0.0067 from removing the smearing and +0.0035 from the dipolar fields between the atoms (without a sample's shape). Half the change in each element's spin–orbit energy is Ti +0.0004, Mn +0.0212, B +0.0001. That splits what two elements cause together equally between them, and would add up to the first part if second order were exact.", "Orbital moments are means over a site's atoms, projected on orthogonalised (Löwdin) atomic orbitals, in second variation, and positive where parallel to the atom's spin.", "The dipolar part is summed over the spin density of the run without spin–orbit coupling. It leaves out each atom's field on itself, taking an atom to be all the points that lie nearest to it. With touching spheres as the atoms, it would be +0.0031 meV per magnetic atom, in place of +0.0035.", "In its projected form, r²SCAN sees the spin density only along the direction that is being tested, so a tilt of the spins away from that direction has no exchange field.", "The finest k-mesh has 1,920 points. The directions' energies are summed on it by tetrahedra, which have no smearing but converge more slowly with the k-mesh. The density, the spin and orbital moments and the elements' shares have a Gaussian smearing of 0.1 eV. The PAW data and the cutoff, of 528 eV, are the defaults of the DFT code.", "The remaining notes are on the crystal's structure and ground state.", "The magnetic order is undecided, since the lowest states are too close to rank with confidence."]}, "run_times": {"this_property": ["r²SCAN single point (16 atoms, 240 k-points, spin-polarised): 59 s on 4 vCPUs (Intel Xeon).", "NumPy and SciPy, dipolar sum over the spin density: 14 s on 4 vCPUs (Intel Xeon).", "r²SCAN single point with force-theorem magnetic anisotropy, continued from the converged state (16 atoms, 240 k-points, 1,920-point k-mesh for the non-self-consistent bands, spin-polarised): 8.0 min on 4 vCPUs (Intel Xeon).", "Together these used 37 vCPU-minutes."]}}